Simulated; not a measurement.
{"formula": "Si3N4", "space_group": "P31c", "property": "point defect", "of": {"defect": "interstitial C"}, "method": {"name": "HSE06 supercell at one k-point, with the atoms relaxed from where r²SCAN left them after a search in PBEsol, and corrected for its size, with r²SCAN's changes of energy in a larger supercell of 168 atoms", "program": "VASP 6.6.1, with our DFT code for the band gap and the permittivities, and pydefect 0.10.1 for the correction", "known_error": "This sort of defect wasn't checked systematically, but donors' levels deeper than 0.1 eV were 0.3 eV from measured ones on average, and anion vacancies' 0.5 eV; those tests had no larger supercell and no relaxation in the hybrid. This method failed a later check on impurities of many sorts, though it would have passed without the cases in Ge. It missed 11 of 52 measured levels, and we allowed at most a fifth. With each missed one put at a band edge, it was off by 17% of the gap on average, and a guess of mid-gap by 24%. That leaves out 54 more, which it hadn't settled or hadn't been run for. Of the 33 in hosts other than Ge it missed 2, and was off by 9%, against that guess's 24%."}, "notes": ["Charges from +4 to −2 were calculated, in a supercell of 84 atoms whose images lie 9.6 Å apart. There, at one mean-value k-point, away from Γ, VASP relaxed 47 defect structures with PBEsol, and then, with r²SCAN, the best at each charge that the defect held. A relaxation stops, often at its first step in the second functional, once it is predicted to gain under 4 meV more in the first or 8 meV in the second, and that gain is counted. One that runs out of steps may have up to 50 meV left. The size correction (after Kumagai and Oba) uses a static permittivity of 7.6 to 7.8 by axis.", "Each charge's spin was chosen at a k-point that splits degenerate levels, and in PBEsol unless another came close there, so a higher one may be the true one. Only its likeliest places were calculated, so a lower one may have been missed. Only the nearest neighbours are listed, so longer bonds may be left out.", "The remaining notes are on the crystal's structure and ground state.", "The gap in r²SCAN is typically 20 to 30% too narrow, by our tests."], "caution": "Some of these results are doubtful; see the notes after them.", "values": {"host_band_gap_eV": 6.13, "stable_charges": [4, 2, 1, 0, -2], "transition_levels": [{"charges": "+4/+2", "above_valence_band_eV": 0.09, "below_conduction_band_eV": 6.05}, {"charges": "+2/+1", "above_valence_band_eV": 1.56, "below_conduction_band_eV": 4.58}, {"charges": "+1/0", "above_valence_band_eV": 1.9, "below_conduction_band_eV": 4.23}, {"charges": "0/-2", "above_valence_band_eV": 3.14, "below_conduction_band_eV": 3.0}]}, "structure": {"cell": {"a": 7.752, "c": 5.62}, "sites": [["Si", "6c", 0.082, 0.5125, 0], ["Si", "6c", 0.0863, 0.8329, 0.2921], ["N", "2a", 0, 0, 0.2927], ["N", "2b", "1/3", "2/3", 0.9444], ["N", "6c", 0.0034, 0.6852, 0.0386], ["N", "6c", 0.0455, 0.3902, 0.2727]], "relaxed_in": "r²SCAN", "starting_structure": "a calculated one from the Materials Project"}, "ground_state": {"method": "r²SCAN", "program": "our DFT code", "energy_above_hull_meV_per_atom": 0, "magnetic_order": "none"}, "notes_on_the_results": {"notes": ["VASP then relaxed the perfect cell and seven of the defect's structures in HSE06, on the same lattice. The perfect cell's atoms moved by up to 0.01 Å, which gained 0.00 eV, and the defect's structures were given the same moves beforehand. The valence-band top is the perfect cell's highest level, moved by r²SCAN's step from its k-point to the true top, and the gap of 6.1 eV is HSE06's by our DFT code.", "With r²SCAN, VASP also relaxed the states that are stable or nearly so in a larger supercell, of 168 atoms whose images lie 13.4 Å apart, and corrected them likewise. That changed their energies by +0.02 eV at +4, −0.01 eV at +3, +0.02 eV at +2, +0.02 eV at +1, −0.02 eV at 0, −0.02 eV at −1 and −0.02 eV at −2. HSE06 wasn't run in that cell, and its energies at those charges are given the same changes.", "As the Fermi level rises through the gap, the defect's charge goes from +4 to +2, then +1, then 0, then −2. (+4/+2) lies 0.09 eV above the valence-band top and 6.05 eV below the conduction-band bottom. It takes more than one electron at once (negative U), and there the charge +3 lies 0.15 eV higher. (+2/+1) lies 1.56 eV above the valence-band top and 4.58 eV below the conduction-band bottom. (+1/0) lies 1.90 eV above the valence-band top and 4.23 eV below the conduction-band bottom. (0/−2) lies 3.14 eV above the valence-band top and 3.00 eV below the conduction-band bottom. It takes more than one electron at once (negative U), and there the charge −1 lies 0.21 eV higher.", "Counting from the valence-band top, the study from r²SCAN's energies, in the same gap, has (+2/+1) at 1.58 eV; (+1/0) at 2.23 eV; (0/−2) at 3.19 eV.", "At a charge of +2, it has 1 N at 1.22 Å. At a charge of +1, with one unpaired electron and 80% of the atoms' spin on one C, it has 1 N at 1.39 Å. At a charge of 0, it has 1 N at 1.29 Å, and one N atom has moved 0.7 Å away from it. At a charge of +4, it has 3 N at 1.31 to 1.45 Å, and one N atom has moved 0.7 Å towards it. At a charge of −2, it has 1 N at 1.55 Å and 3 Si at 1.79 to 1.84 Å, and one N atom has moved 1.6 Å away from it.", "The defect's own relaxation in HSE06 gained 0.02 eV at +4, 0.01 eV at +3, 0.05 eV at +2, 0.01 eV at +1, 0.01 eV at 0, 0.01 eV at −1 and 0.01 eV at −2.", "The following capture's numbers are only for information, and aren't settled, since one of its two states isn't counted as stable. At a charge of −1 the defect can capture an electron from the conduction-band bottom, which frees 3.21 eV. The atoms then rearrange, by 14.1 amu^½ Å in mass-weighted distance, and give 1.87 eV to phonons, so the emission peaks at 1.34 eV. Of that relaxation, 0.29 eV is the correction for the cell's size, mostly for the ions' polarisation beyond it. The motion and its forces are only those within the cell. An atom moves by 1.5 Å or more, so that distance is too long if a like site lies nearer. By the forces that set off that motion, the phonons' mean energy is 72 meV, and so the Huang–Rhys factor is 26. That makes the band 0.86 eV wide at half its height in the cold, and 0.92 eV at 300 K. The two states' parabolas cross 0.24 eV up, which is the classical barrier to capture without light. Any error in HSE06's gap passes into these energies. This capture is at the level (−1/−2), 2.93 eV above the valence-band top and 3.21 eV below the conduction-band bottom. That isn't among the levels above, since the state at a charge of −1 misses being stable by 0.21 eV where it comes nearest. In that state, with one unpaired electron and 75% of the atoms' spin on one C and one N, it has 1 N at 1.37 Å, and one N atom has moved 1.2 Å away from it.", "That near the valence-band top, and at so high a charge, (+4/+2) may not lie in the gap at all, given the error of the correction for the cell's size.", "In the study in r²SCAN, the last hole at a charge of +4 is bound hardly more deeply, if at all, than one that traps itself in the perfect crystal, which gains perhaps 0.29 eV with its self-interaction avoided. So it may belong or pass to the host, and that charge may not be stable. HSE06 often makes so wide a gap too narrow, by a few tenths of an eV or, in the widest, by over 2 eV, so levels may lie further from one edge or both than is given, and one just inside the true gap may be missed.", "Another form of this crystal is 3 meV per atom lower, so this one may be unstable to a distortion that this supercell can't hold.", "The functionals r²SCAN, HSE06 and DD-RSH-CAM agree that this defect can turn positive (a donor level) or negative (an acceptor level), but not on its charges: in r²SCAN it is stable at a charge of +2, +1, 0 and −2; in HSE06 and DD-RSH-CAM at +4, +2, +1, 0 and −2. A level counts here however deep it is, and needn't dope the crystal. Of the levels that can be compared, (+4/+2) differs most: HSE06 and DD-RSH-CAM put it 1% and 10% of the way up their gaps, and differ by 9% of the gap. These results aren't independent: each hybrid starts from r²SCAN's structures and spins and tries no other charge, and r²SCAN takes HSE06's band edges.", "Across a series of dopants between the atoms in this crystal, r²SCAN, HSE06 and DD-RSH-CAM agree on the trend of the levels that all three give as values. Among 6 dopants, 23 pairs of those levels have the same charges and lie at least 5% of the gap apart in some functional, and all three put 23 of these pairs in the same order. That leaves out any level that one of them doesn't settle, on which they may agree less. On whether a dopant can turn positive, negative, both or neither anywhere in the gap, they agree for 6 of the 6 whose stable charges all three give."]}, "run_times": {"this_property": ["Our DFT code, r²SCAN single point (28 atoms, 36 k-points): 8 s on 4 vCPUs (AMD EPYC).", "Our DFT code, HSE06 single point with band energies (28 atoms, 24 k-points, bands at 1 k-point): 51 s on 16 vCPUs (AMD EPYC).", "Our DFT code, r²SCAN single point with band energies (28 atoms, 80 k-points, bands at 4 k-points): 10 s on 4 vCPUs (AMD EPYC).", "Our DFT code, r²SCAN DFPT Γ-point phonons, permittivity and Born charges with their ground state (28 atoms, 36 k-points, further k-points of its own for the field's response): 52 s on 16 vCPUs (AMD EPYC).", "pydefect, finite-size charge corrections, 56 runs: 2 to 3 s each on 4 vCPUs, summing to 2.0 min.", "Its runs, timed or not, include those on the perfect crystal, and the semilocal search for the defect's structures."]}}